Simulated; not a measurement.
{"formula": "Rb2MnGeI6", "space_group": "P1", "property": "orbital make-up of the electronic states", "method": {"name": "r²SCAN+U+rVV10 (U = 1.7 eV on Mn), with Löwdin's projections of the states", "program": "our DFT code", "known_error": "In our tests on eleven compounds of Cr to Ni, VASP's U, which acts on other orbitals than our DFT code's, gave the d states 1 to 9 points more of the valence edge, in one made the lowest empty state another band's, and moved the d states' centre up by up to 0.4 eV and the anion's p down by up to 0.6 in the five where those were compared, while another choice of orbitals often changes a share by 10 to 60% of itself."}, "notes": ["Our DFT code projects the states on free atoms' orbitals, made orthogonal by Löwdin's method, and our own script averages over energy, so counts and shares are approximate.", "A shell's centre is the mean energy of the middle 80% of its filled states, over all its element's atoms, and its marks are the means around their 10% and 90% points. Its count includes its share of the bonds, so a formally empty shell has one too.", "Energies are from the valence-band top, and states are counted down to −12 eV, or −17 for Rb 4p, Ge 4s, Ge 4p and I 5p. A shell may have gaps between its marks, so its centre is a mean and needn't be a level. Weight in a distant band can pull a mark far out, and the centre too.", "The U lowers the filled states of the shell that it acts on and raises the empty ones, so these figures depend on its size.", "The shares of the highest filled and the lowest empty state are means over any states that are degenerate with them. Those within 0.3 eV can differ, since a flatter band nearby can outweigh that state.", "The rest of the states lies in shells that aren't named, such as most elements' outer s, or in no orbital, as between the atoms. Most metals' empty p shells aren't projected on, so their neighbours' counts and shares take in part of that weight.", "These states are calculated without spin–orbit coupling, which would split I 5p and Rb 4p.", "The remaining notes are on the crystal's structure and ground state.", "In our tests on five chlorides and bromides, the gap in r²SCAN with a U was up to 1.5 eV too narrow.", "With spin–orbit coupling a gap in r²SCAN+U+rVV10 is usually too narrow, so it needn't be nearer the real one than the gap without.", "r²SCAN+U+rVV10 can choose the wrong magnetic order, or give one to a crystal that really has none."], "caution": "The crystal's structure or ground state is in some doubt; see the notes after the results.", "values": {"filled_shells": {"Rb 4p": {"electrons_per_atom": 6.0, "centre_eV": -10.35, "lower_mark_eV": -10.4, "upper_mark_eV": -10.3}, "Mn 3d": {"electrons_per_atom": 5.3, "centre_eV": -3.78, "lower_mark_eV": -4.2, "upper_mark_eV": -1.5}, "Ge 4s": {"electrons_per_atom": 1.9, "centre_eV": -6.21, "lower_mark_eV": -9.9, "upper_mark_eV": -0.2}, "Ge 4p": {"electrons_per_atom": 1.9, "centre_eV": null, "lower_mark_eV": null, "upper_mark_eV": -0.9}, "I 5p": {"electrons_per_atom": 5.5, "centre_eV": -1.55, "lower_mark_eV": -3.2, "upper_mark_eV": -0.6}}, "shares_within_0.3_eV_of_the_valence_band_top_percent": {"I 5p": 73, "Ge 4s": 15, "Ge 4p": 6, "Mn 3d": 3, "the rest": 2}, "shares_within_0.3_eV_of_the_conduction_band_bottom_percent": {"Ge 4p": 53, "I 5p": 16, "Mn 3d": 12, "the rest": 19}, "shares_of_the_highest_filled_state_percent": {"I 5p": 72, "Ge 4s": 17, "Ge 4p": 6, "Mn 3d": 4, "the rest": 2}, "shares_of_the_lowest_empty_state_percent": {"Ge 4p": 58, "I 5p": 14, "Mn 3d": 6, "the rest": 21}}, "structure": {"cell": {"a": 7.909, "b": 8.165, "c": 8.427, "alpha": 60.93, "beta": 78.71, "gamma": 62.92}, "sites": [["Rb", "1a", 0, 0, 0], ["Rb", "1a", 0.3685, 0.157, 0.3443], ["Mn", "1a", 0.579, 0.7472, 0.0007], ["Ge", "1a", 0.1186, 0.6012, 0.6375], ["I", "1a", 0.3997, 0.7311, 0.7742], ["I", "1a", 0.422, 0.5991, 0.3289], ["I", "1a", 0.5072, 0.1385, 0.9061], ["I", "1a", 0.8765, 0.0073, 0.4559], ["I", "1a", 0.9608, 0.515, 0.0059], ["I", "1a", 0.9431, 0.4416, 0.5442]], "relaxed_in": "r²SCAN+U+rVV10 (U = 1.7 eV on Mn)", "starting_structure": "a calculated one from the Alexandria database"}, "ground_state": {"method": "r²SCAN+U+rVV10", "program": "our DFT code", "energy_above_hull_meV_per_atom": 40, "magnetic_order": "antiferromagnetic"}, "notes_on_the_results": {"notes": ["Part of Ge 4p lies far down, among the s bands, which pull its lower mark down to −10.9 eV, and can pull its centre too, which comes out at −3.35 eV, so neither is given as a value.", "The highest energy at which Rb 4p holds most of the states is −10.24 eV, and the next band begins 2.95 eV above that.", "The remaining notes are on the crystal's structure and ground state.", "The spins lie 7.9 Å or more apart and hardly couple, so they would be paramagnetic at all but the lowest temperatures.", "The ground state's band edges weren't searched for again with spin–orbit coupling, so its gap with that may be too wide."]}, "run_times": {"this_property": ["Our DFT code, r²SCAN+U+rVV10 single point with density of states (20 atoms, 36 k-points, 280-point k-mesh for the density of states, spin-polarised): 13 min on 16 vCPUs (Intel Xeon)."]}}